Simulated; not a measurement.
{"formula": "W3Mo4", "space_group": "I4/mmm", "property": "plasma frequency and Fermi velocity", "method": {"name": "r²SCAN", "program": "The DFT code and BoltzTraP2 26.3.1", "known_error": "In our tests on 28 metals, its plasma frequencies missed the measured ones by 13% in the median and were mostly too high, most of all in the magnets Fe and FeSn, at 1.7 and 2.6 times the measured."}, "notes": ["BoltzTraP2 interpolated the bands from 3139 irreducible k-points. The sums over the Fermi surface are at 300 K, without spin–orbit coupling. The plasma frequency is Drude's, unscreened. All electrons are taken to have one mean free path λ, which isn't calculated. Correlations that make electrons heavier are left out."], "values": {"plasma_frequency_eV": 7.37, "rms_fermi_velocity_1e5_m_per_s": 8.37, "resistivity_times_mean_free_path_1e-16_ohm_m2": 8.23, "lowest_plasma_frequency_eV": 7.33, "highest_plasma_frequency_eV": 7.46, "resistivity_times_mean_free_path_along_best_axis_1e-16_ohm_m2": 7.9, "resistivity_times_mean_free_path_along_worst_axis_1e-16_ohm_m2": 8.41}, "structure": {"cell": {"a": 3.159, "c": 22.124}, "sites": [["W", "2a", 0, 0, 0], ["W", "4e", 0, 0, 0.2859], ["Mo", "4e", 0, 0, 0.1426], ["Mo", "4e", 0, 0, 0.4286]], "relaxed_in": "r²SCAN", "starting_structure": "a calculated one from the Alexandria database"}, "ground_state": {"method": "r²SCAN", "program": "dft", "energy_above_hull_meV_per_atom": 6, "magnetic_order": "none"}, "notes_on_the_results": {"notes": ["The plasma frequency is 7.33 eV in the ab plane and 7.46 along c, with a root mean square of 7.37. On their own k-mesh, these sums have 0.47 states per eV and atom at the Fermi level.", "The resistivity times λ is 8.41 × 10⁻¹⁶ Ω m² in the ab plane and 7.90 along c, with a harmonic mean of 8.23."]}, "run_times": {"this_property": ["r²SCAN single point with band energies, 2 runs (7 atoms, 400 k-points): 10 s (bands at 72 k-points) and 18 s (bands at 198 k-points) on 4 vCPUs (AMD EPYC).", "r²SCAN single point with band energies, 9 runs (7 atoms, 400 k-points): from 9 s (bands at 456 k-points) to 16 s (bands at 1,047 k-points) on 16 vCPUs (AMD EPYC), summing to 1.8 min.", "BoltzTraP2, band interpolation and Boltzmann transport, 5 runs (7 atoms, 8 bands): from 16 s (198 irreducible k-points) to 2.0 min (3,139 irreducible k-points) on 4 vCPUs (AMD EPYC), summing to 3.7 min.", "Together these used 45 vCPU-minutes."]}}